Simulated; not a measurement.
{"formula": "Sr2PdCu3Ge4", "space_group": "P-4m2", "property": "plasma frequency and Fermi velocity", "method": {"name": "r²SCAN", "program": "The DFT code and BoltzTraP2 26.3.1", "known_error": "In our tests on 28 metals, its plasma frequencies missed the measured ones by 13% in the median and were mostly too high, most of all in the magnets Fe and FeSn, at 1.7 and 2.6 times the measured."}, "notes": ["BoltzTraP2 interpolated the bands from 680 irreducible k-points. The sums over the Fermi surface are at 300 K, without spin–orbit coupling. The plasma frequency is Drude's, unscreened. All electrons are taken to have one mean free path λ, which isn't calculated. Correlations that make electrons heavier are left out."], "structure": {"cell": {"a": 4.302, "c": 10.141}, "sites": [["Sr", "2g", 0, 0.5, 0.2507], ["Pd", "1a", 0, 0, 0], ["Cu", "1b", 0.5, 0.5, 0], ["Cu", "2g", 0, 0.5, 0.6268], ["Ge", "1c", 0.5, 0.5, 0.5], ["Ge", "1d", 0, 0, 0.5], ["Ge", "2g", 0, 0.5, 0.8731]], "relaxed_in": "r²SCAN", "starting_structure": "a calculated one from the Alexandria database"}, "values": {"plasma_frequency_eV": 5.22, "rms_fermi_velocity_1e5_m_per_s": 6.85, "resistivity_times_mean_free_path_1e-16_ohm_m2": 13.2, "lowest_plasma_frequency_eV": 3.25, "highest_plasma_frequency_eV": 5.97, "resistivity_times_mean_free_path_along_best_axis_1e-16_ohm_m2": 10.4, "resistivity_times_mean_free_path_along_worst_axis_1e-16_ohm_m2": 28.8}, "ground_state": {"method": "r²SCAN", "program": "dft", "energy_above_hull_meV_per_atom": 45, "magnetic_order": "none"}, "notes_on_the_results": {"notes": ["The plasma frequency is 5.97 eV in the ab plane and 3.25 along c, with a root mean square of 5.22. On their own k-mesh, these sums have 0.42 states per eV and atom at the Fermi level.", "The resistivity times λ is 10.4 × 10⁻¹⁶ Ω m² in the ab plane and 28.8 along c, with a harmonic mean of 13.2."]}, "run_times": {"this_property": ["r²SCAN single point with band energies (10 atoms, 256 k-points, bands at 50 k-points): 35 s on 4 vCPUs (AMD EPYC).", "r²SCAN single point with band energies, 6 runs (10 atoms, 256 k-points): from 17 s (bands at 126 k-points) to 40 s (bands at 320 k-points) on 16 vCPUs (AMD EPYC), summing to 3.1 min.", "BoltzTraP2, band interpolation and Boltzmann transport, 4 runs (10 atoms, 5 bands): from 6 s (126 irreducible k-points) to 10 s (680 irreducible k-points) on 4 vCPUs (AMD EPYC), summing to 31 s.", "Together these used 54 vCPU-minutes."]}}